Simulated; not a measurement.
{"formula": "Sc2AuAs", "space_group": "Cmcm", "property": "optical response and colour of a metal", "method": {"name": "r²SCAN", "program": "dft", "known_error": "In our tests on 21 metals, its reflectance near 633 nm missed the measured one by 4 percentage points in the median, but by 19 to 28 in copper, TiN and AuAl₂, and in an earlier test by 38 in VN."}, "notes": ["The spectrum is that of independent particles, without local fields or spin–orbit coupling. The free electrons' damping isn't calculated, but taken as 0.1 eV. The transitions between bands are smeared by 0.1 eV, and their lifetimes, which would smooth peaks and dips, are left out.", "A reflectance is a flat surface's at normal incidence, and the colour is that of its mirror reflection in daylight. They and ε are means over polarisations. The film is free-standing and has that mean ε, and the sunlight is AM1.5G. The sphere is far smaller than the wavelength, and a value for a range is a mean over photon energy. The dip is the lowest clear local minimum from 390 to 750 nm, and its place is only rough.", "r²SCAN puts the filled d bands of Au too high, so any transitions from them begin too low, in a true metal by some tenths of an eV.", "The lowest plasmon is taken as the first energy at which ε₁ rises through zero with an ε₂ under 2, or under 5 if that zero is sharp. The strongest peak of energy loss can lie far higher. Over 8 eV ε₁ often grazes zero, so the plasmon can be many eV wide, and another zero could have counted. Its energy hasn't been tested against measurement."], "structure": {"cell": {"a": 3.773, "b": 22.096, "c": 3.957}, "sites": [["Sc", "4c", 0, 0.071, 0.25], ["Sc", "4c", 0, 0.3135, 0.25], ["Au", "4c", 0, 0.4531, 0.25], ["As", "4c", 0, 0.1902, 0.25]], "relaxed_in": "r²SCAN", "starting_structure": "a calculated one from the Alexandria database"}, "values": {"unscreened_plasma_energy_of_free_electrons_eV": 3.13, "least_unscreened_plasma_energy_over_polarisations_eV": 1.21, "polarisation_of_plasmon_and_onset": "along a", "lowest_plasmon_eV": 14.46, "interband_onset_eV": null, "reflectance_percent": {"450 nm": 44, "550 nm": 45, "633 nm": 44, "650 nm": 43}, "permittivity_at_633_nm": {"ε1": 7.8, "ε2": 15}, "dip_in_reflectance": {"wavelength_nm": 710, "reflectance_percent": 42}, "interband_ε2": {"0.5 eV": 37, "0.75 eV": 17, "1 eV": 11, "1.25 eV": 10, "1.5 eV": 13, "2 eV": 15, "3 eV": 12, "5 eV": 7.3}, "colour_CIELAB": {"L*": 73, "a*": -2, "b*": 1, "C*": 2}, "sunlight_absorbed_by_an_opaque_piece_percent": 52, "daylight_through_a_10_nm_film_percent": 28, "width_of_hyperbolic_range_eV": 0.16, "absorption_of_a_small_sphere_in_water_um2_per_um3": {"400 to 700 nm": 15, "700 to 1350 nm": 7.0}, "mean_interband_ε2_from_800_to_2500_nm": 15}, "ground_state": {"method": "r²SCAN", "program": "dft", "energy_above_hull_meV_per_atom": 63, "magnetic_order": "none"}, "notes_on_the_results": {"notes": ["The free electrons' plasma energy is 3.13 eV (4.0 along a, 1.2 along b and 3.4 along c). The plasmon is given for light polarised along a, where the crystal conducts best. That polarisation's ε₁ first rises through zero at 1.58 eV, but with an ε₂ of 9.7 that is too damped to count as a plasmon. The lowest zero that is sharp, or has little loss, is the plasmon at 14.46 eV.", "Up to 8 eV, the mean ε₂ of the transitions between bands has a local peak of 16 at 2.4 eV. For light polarised along a, the ε₂ of the transitions between bands is already over 1 at 0.3 eV, the lowest energy that is looked at, so no onset is given. A clear window, in which it stays under 1 just above the plasmon, is looked for only where the plasmon lies under 5 eV.", "At 633 nm, depending on the polarisation, it reflects 40% along a, 42% along b and 48% along c, a contrast of 8 points.", "The absorption of a small sphere of it in water has no strong, clear peak between 0.5 and 5 eV, but rises to 58 μm² per μm³ by 5 eV. The sphere's plasmon needs ε₁ near −3.5 and a small ε₂.", "From 0.91 eV to 1.07 eV the crystal is hyperbolic: ε₁ is negative for one polarisation and positive for another, and in both larger in size than ε₂. The loss matters least at 1.00 eV, where ε is −17 + 13i along a, 10 + 8.2i along b and 0.86 + 14i along c. Its lower end is set by the positive ε₁, and just beyond it ε is 7.8 + 8.1i along b. Its upper end is set by the negative ε₁, and just beyond it ε is −12 + 12i along a."]}, "run_times": {"this_property": ["r²SCAN single point with independent-particle optics (8 atoms, 432 k-points, 126 bands, k·p interpolation between the k-points): 2.0 min on 4 vCPUs (AMD EPYC)."]}}